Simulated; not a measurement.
{"formula": "Tl3MnCl5", "space_group": "I4/mcm", "property": "effective masses", "method": {"name": "r²SCAN+U+rVV10 without spin–orbit coupling or phonons, as the bare bands' conductivity masses, averaged over each edge's carriers at 300 K", "program": "The DFT code and BoltzTraP2 26.3.1", "known_error": "We have no test on magnets, whose masses depend strongly on the functional and the U."}, "notes": ["A carrier's mass is the harmonic mean over directions.", "The distance to the next band is the least at one k-point, among the states within 0.1 eV of the edge.", "Spin–orbit coupling on its heavy atoms can change the masses markedly.", "Spin–orbit coupling splits a degenerate valence top, and can make the holes' density-of-states mass lighter.", "The moments are held in their order, which a real crystal may have lost at 300 K. Another order, even of nearly the same energy, can halve or double a heavy mass.", "These masses can depend strongly on the U, and with the same U two codes differed by a quarter in one of our tests. Real carriers in such a crystal may hop as small polarons, which are left out.", "Coordinates of k are in the reciprocal axes of the conventional cell.", "The remaining notes are on the crystal's structure and ground state.", "In our tests on five chlorides and bromides, the gap in r²SCAN with a U was up to 1.5 eV too narrow.", "With spin–orbit coupling a gap in r²SCAN+U+rVV10 is usually too narrow, so it needn't be nearer the real one than the gap without.", "r²SCAN+U+rVV10 can choose the wrong magnetic order, or give one to a crystal that really has none."], "values": {"electron_mass_mₑ": 1.1, "electron_masses_by_direction_mₑ": {"in the ab plane": 0.77, "along c": 8.2}, "electron_density_of_states_mass_mₑ": 1.7, "effective_density_of_conduction_states_at_300_K_per_cm3": 5.5e+19, "conduction_bottom_at": "zone-boundary point k = (0, 0, 1)", "distance_to_the_next_conduction_band_of_its_spin_eV": 0.43, "hole_mass_mₑ": 1.1, "hole_masses_by_direction_mₑ": {"in the ab plane": 0.76, "along c": 35}, "hole_density_of_states_mass_mₑ": 3.4, "effective_density_of_valence_states_at_300_K_per_cm3": 1.6e+20, "valence_top_at": "zone-boundary point k = (0, 0, 1)", "distance_to_the_next_valence_band_of_its_spin_eV": 0.0}, "structure": {"cell": {"a": 8.175, "c": 14.925}, "sites": [["Tl", "4a", 0, 0, 0.25], ["Tl", "8h", 0.1542, 0.6542, 0], ["Mn", "4b", 0, 0.5, 0.25], ["Cl", "4c", 0, 0, 0], ["Cl", "16l", 0.161, 0.661, 0.347]], "relaxed_in": "r²SCAN+U+rVV10 (U = 1.7 eV on Mn)", "starting_structure": "a calculated one from the Alexandria database"}, "ground_state": {"method": "r²SCAN+U+rVV10", "program": "dft", "energy_above_hull_meV_per_atom": 27, "magnetic_order": "antiferromagnetic"}, "notes_on_the_results": {"notes": ["Two bands of one spin meet at the valence top, to within 5 meV."]}, "run_times": {"this_property": ["r²SCAN+U+rVV10 single point with band energies, 7 runs (18 atoms, 75 k-points, spin-polarised): from 20 s (bands at 1 k-point) to 4.2 min (bands at 320 k-points) on 16 vCPUs (Intel Xeon), summing to 13 min.", "BoltzTraP2, band interpolation and Boltzmann transport (18 atoms, 8 bands, 430 irreducible k-points): 9 s on 4 vCPUs (AMD EPYC).", "Together these used 3.5 vCPU-hours."]}}